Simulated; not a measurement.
{"formula": "NpRh2Ge2", "space_group": "I4/mmm", "property": "optical response and colour of a metal", "method": {"name": "r²SCAN", "program": "dft", "known_error": "In our tests on 21 metals, its reflectance near 633 nm missed the measured one by 4 percentage points in the median, but by 19 to 28 in copper, TiN and AuAl₂, and in an earlier test by 38 in VN."}, "notes": ["The spectrum is that of independent particles, without local fields or spin–orbit coupling. The free electrons' damping isn't calculated, but taken as 0.1 eV. The transitions between bands are smeared by 0.1 eV, and their lifetimes, which would smooth peaks and dips, are left out.", "A reflectance is a flat surface's at normal incidence, and the colour is that of its mirror reflection in daylight. They and ε are means over polarisations. The film is free-standing and has that mean ε, and the sunlight is AM1.5G. The sphere is far smaller than the wavelength, and a value for a range is a mean over photon energy.", "The lowest plasmon is taken as the first energy at which ε₁ rises through zero with an ε₂ under 2, or under 5 if that zero is sharp. The strongest peak of energy loss can lie far higher. Over 8 eV ε₁ often grazes zero, so the plasmon can be many eV wide, and another zero could have counted. Its energy hasn't been tested against measurement.", "The remaining notes are on the crystal's structure and ground state.", "A partly filled 5f shell has several states in r²SCAN, and a calculation can end in one that is up to 0.1 eV per atom above the lowest, with another gap and another ranking of the magnetic orders. In our tests, r²SCAN's volumes for metals with moments on uranium, plutonium or americium ran from 6% too small to 15% too large.", "The ground state's moments on neptunium are the spins alone, without the orbital moments that spin–orbit coupling brings. The real moments on neptunium, and their order, may be quite different, and in many such metals they vanish.", "DFT can miss strong correlation in the 5f bands of neptunium, so the real states at the Fermi level may be quite different.", "r²SCAN can give a metal moments that are too large, or that the real one lacks, and can choose the wrong order."], "caution": "Some of these results are doubtful; see the notes after them.", "structure": {"cell": {"a": 4.133, "c": 10.483}, "sites": [["Np", "2a", 0, 0, 0], ["Rh", "4d", 0, 0.5, 0.25], ["Ge", "4e", 0, 0, 0.3762]], "relaxed_in": "r²SCAN", "starting_structure": "a calculated one from the Materials Project"}, "values": {"unscreened_plasma_energy_of_free_electrons_eV": 3.76, "least_unscreened_plasma_energy_over_polarisations_eV": 3.08, "polarisation_of_plasmon_and_onset": "along c", "lowest_plasmon_eV": 14.76, "interband_onset_eV": null, "reflectance_percent": {"450 nm": 46, "550 nm": 45, "633 nm": 49, "650 nm": 49}, "permittivity_at_633_nm": {"ε1": 1.6, "ε2": 16}, "interband_ε2": {"0.5 eV": 38, "0.75 eV": 39, "1 eV": 30, "1.25 eV": 24, "1.5 eV": 20, "2 eV": 16, "3 eV": 13, "5 eV": 8.3}, "colour_CIELAB": {"L*": 73, "a*": 4, "b*": 0, "C*": 4}, "sunlight_absorbed_by_an_opaque_piece_percent": 47, "daylight_through_a_10_nm_film_percent": 30, "width_of_hyperbolic_range_eV": 0.0, "absorption_of_a_small_sphere_in_water_um2_per_um3": {"400 to 700 nm": 16, "700 to 1350 nm": 6.4}, "mean_interband_ε2_from_800_to_2500_nm": 30}, "ground_state": {"method": "r²SCAN", "program": "dft", "energy_above_hull_meV_per_atom": 0, "magnetic_order": "ferromagnetic", "kind_of_order_is_decided_in_this_method": false}, "notes_on_the_results": {"notes": ["The free electrons' plasma energy is 3.76 eV (3.1 across c and 4.8 along c). The plasmon is given for light polarised along c, where the crystal conducts best. That polarisation's ε₁ first rises through zero at 2.06 eV, but with an ε₂ of 12 that is too damped to count as a plasmon. The lowest zero that is sharp, or has little loss, is the plasmon at 14.76 eV.", "Up to 8 eV, the mean ε₂ of the transitions between bands has a local peak of 11 at 4.1 eV. For light polarised along c, the ε₂ of the transitions between bands is already over 1 at 0.3 eV, the lowest energy that is looked at, so no onset is given. A clear window, in which it stays under 1 just above the plasmon, is looked for only where the plasmon lies under 5 eV.", "At 633 nm, by axis, ε is 3.0 + 17i across c and −1.1 + 13i along c.", "Between 0.5 and 5 eV, a small sphere of it in water absorbs with its most prominent peak at 3.44 eV, where its cross-section for each volume is 33 μm² per μm³ and ε is −0.29 + 8.8i for the polarisation that absorbs most. By 5 eV that cross-section has risen further, to 48. The sphere's plasmon needs ε₁ near −3.5 and a small ε₂.", "From 0.45 eV to 2.06 eV, ε₁ is negative for one polarisation and positive for another, and that is the widest of several such stretches. But to count as hyperbolic it has to be larger in size than ε₂ in both, and no such range is 0.05 eV wide. Within that stretch it comes nearest at 0.62 eV, where ε is 15 + 42i across c and −49 + 56i along c.", "These are the figures of the magnetic order that is given, and can change much with that order. The plasma energy and colour can be far off if the moments are false. Correlation, which makes the electrons of a narrow f band heavier, is left out, so the real plasma energies are probably lower. Its magnetic order, with its orbitals, has less symmetry than the structure, and so adds to any difference between polarisations. Domains, or warmth, would average that part out. r²SCAN misplaces the f levels of Np, so the transitions from or to them are unreliable.", "The remaining notes are on the crystal's structure and ground state.", "The magnetic order is undecided, since an order that lay near or below parallel spins in rougher runs has no final run on this structure."]}, "run_times": {"this_property": ["r²SCAN single point with independent-particle optics (5 atoms, 960 k-points, 49 empty bands, spin-polarised): 19 min on 16 vCPUs (AMD EPYC)."]}}